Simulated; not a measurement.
{"formula": "CaTi4Se8", "space_group": "R-3m", "property": "electric field gradients and quadrupole couplings", "method": {"name": "r²SCAN", "program": "dft", "known_error": "In our tests on 74 crystals, none a known magnet or with a U, 83 quadrupole couplings lay typically 10% from the measured ones, but small ones can be far off, and in four salts with nearly degenerate d orbitals Fe's Mössbauer splittings were mostly 1.6 to 3 times too large."}, "notes": ["The gradients are for atoms at rest. Vzz is the tensor's principal value of largest size. A coupling is the size of eQVzz/h, for the isotope's tabulated quadrupole moment Q (Stone, IAEA, INDC(NDS)-0833, 2021). A site's number counts its element's sites in the structure's order.", "The gradients are those of the magnetic state, whose order, uneven filling of the orbitals or slight distortion can give a site a gradient or an asymmetry that the structure's symmetry forbids. Where it makes a site's atoms differ, the largest is given. An NQR line leaves out the hyperfine field of that order, which would split it.", "The remaining notes are on the crystal's structure and ground state.", "Without a U, r²SCAN can turn an insulating sulfide or selenide with moments into a metal, as r²SCAN did GaV₄S₈ in our tests, though most such metals had no gap in HSE06 either."], "caution": "Some of these results are doubtful; see the notes after them.", "structure": {"cell": {"a": 7.239, "c": 20.913}, "sites": [["Ca", "3a", 0, 0, 0], ["Ti", "3b", 0, 0, 0.5], ["Ti", "9d", 0.5, 0, 0.5], ["Se", "6c", 0, 0, 0.238], ["Se", "18h", 0.1644, 0.8356, 0.5727]], "relaxed_in": "r²SCAN", "starting_structure": "a calculated one from the Alexandria database"}, "values": {"sites": {"Ca": {"Vzz_1e21_V_per_m2": -1.1, "asymmetry": 0.0, "isotope": "43Ca", "quadrupole_coupling_size_MHz": 1.08, "highest_NQR_line_MHz": 0.232}, "Ti1": {"Vzz_1e21_V_per_m2": -2.45, "asymmetry": 0.0, "Vzz_axis": "along c", "isotope": "49Ti", "quadrupole_coupling_size_MHz": 14.7, "highest_NQR_line_MHz": 3.14}, "Ti2": {"Vzz_1e21_V_per_m2": -2.03, "asymmetry": 0.03, "Vzz_axis": "at 49° to its shortest bond (to Se)", "isotope": "49Ti", "quadrupole_coupling_size_MHz": 12.1, "highest_NQR_line_MHz": 2.6}, "Se1": {"Vzz_1e21_V_per_m2": -3.79, "asymmetry": 0.0}, "Se2": {"Vzz_1e21_V_per_m2": -2.72, "asymmetry": 0.37}}}, "ground_state": {"method": "r²SCAN", "program": "dft", "energy_above_hull_meV_per_atom": 11, "magnetic_order": "antiferromagnetic", "kind_of_order_is_decided_in_this_method": false}, "notes_on_the_results": {"notes": ["At Ti1, a coarser mesh of k-points changes the gradient by 5%.", "At Ti2, a coarser mesh of k-points changes the gradient by 12%.", "At Ca, Se1 and Se2, a coarser mesh of k-points may change the gradient by up to a quarter, or by 0.04 × 10²¹ V/m² where it is small.", "The remaining notes are on the crystal's structure and ground state.", "The magnetic order is undecided, since the lowest states are too close to rank with confidence. DFT often gives a metal weak moments that the real one lacks, so this one's may not be real."]}, "run_times": {"this_property": ["r²SCAN single point with electric field gradients, 2 runs (26 atoms, spin-polarised): 39 s (100 k-points) and 58 s (196 k-points) on 16 vCPUs (AMD EPYC)."]}}